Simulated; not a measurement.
{"formula": "K2YPuTe4", "space_group": "P2/m", "property": "relaxed structure and formation energy", "method": {"name": "r²SCAN+rVV10", "program": "dft", "known_error": "On compounds of Pa to Cm in our tests, with or without rVV10, it missed over 50 measured formation enthalpies by 0.07 to 0.08 eV per atom and 147 volumes by 2.2% on average."}, "notes": ["A learned potential took the relaxation's first steps, and DFT finished it. No distortion of lower symmetry was looked for, except any that an order of spins or orbitals brings, so the crystal may be unstable against one.", "The values with spin–orbit coupling rest on a further run, with no atom moved and the spins started along c. All the others leave it out. With Pa to Cm we haven't tested the coupling's effect on the formation energy against measurement, and it can differ much between functionals and between programs.", "The hull is built from a list of measured and predicted phases of these elements, in the same method. Most of those were relaxed by a learned potential and then loosely by DFT, which in a few left the potential's cell as it was.", "In our tests the cohesive energies of 22 transition metals missed by 0.4 eV per atom on average, and a compound carries its elements' errors in proportion.", "In our tests the cohesive energies of Th to Cm missed by up to 1 eV per atom.", "The density takes Pu's mass number as 244.", "A label such as K1 counts that element's sites, in the structure's order.", "The formation energy is relative to bcc K, hcp Y (ferromagnetic in r²SCAN+rVV10, unlike the real metal; the moments lower that metal by about 40 meV per Y atom), distorted δ-Pu (not its usual form, antiferromagnetic in r²SCAN+rVV10, unlike the real metal) and trigonal Te.", "Our list of phases has no other structure of this formula, so none was compared.", "A partly filled 5f shell has several states in r²SCAN, and a calculation can end in one that is up to 0.1 eV per atom above the lowest, with another gap and another ranking of the magnetic orders.", "The moments on plutonium are the spins alone, without the orbital moment, which opposes the spin and is usually as large or larger. The real moments on plutonium, and their order, may be quite different, or they may vanish. With five 5f electrons plutonium's real moment is about 1 μB at most, and with six it is zero, so a larger spin here doesn't mean a larger real moment.", "Plutonium has no stable isotope, so this crystal is radioactive.", "Its gap is called direct or indirect in the zone of the magnetic cell, which is twice as large as the crystal's primitive cell and folds its bands.", "With moments on an open 5f shell, the gap in r²SCAN+rVV10 was typically one to two thirds of HSE06's in our tests, both without spin–orbit coupling, which may narrow them.", "r²SCAN+rVV10 can choose the wrong magnetic order, or give one to a crystal that really has none."], "values": {"formation_energy_eV_per_atom": -1.561, "energy_above_hull_meV_per_atom": 0, "cohesive_energy_eV_per_atom": 4.05, "band_gap_eV": 0.79, "gap_is_direct": false, "least_direct_gap_eV": 0.9, "density_g_per_cm3": 5.35, "volume_Å3_per_atom": 35.77, "magnetic_order": "antiferromagnetic", "kind_of_order_is_decided_in_this_method": true, "net_moment_μB_per_formula_unit": 0.0, "formation_energy_with_spin_orbit_eV_per_atom": -1.543, "band_gap_with_spin_orbit_eV": 0.77, "dimensions_of_bonding": 3, "is_polar": false, "nearest_neighbours_Å": {"Y–Te": 3.1, "Pu–Te": 3.15, "K–Te": 3.47}, "neighbours": {"K1": "6 Te (2 at 3.47 and 4 at 3.48 Å) [KTe₆ octahedron, angles 80 to 100°]", "K2": "6 Te at 3.51 Å [KTe₆ octahedron, angles 81 to 99°]", "Y": "6 Te (2 at 3.10 and 4 at 3.11 Å) [YTe₆ octahedron, angles 86 to 94°]", "Pu": "6 Te at 3.15 Å [PuTe₆ octahedron, angles 87 to 93°]", "Te1": "2 Y at 3.11 Å, 1 Pu at 3.15 Å and 3 K (1 at 3.47 and 2 at 3.51 Å)", "Te2": "1 Y at 3.10 Å, 2 Pu at 3.15 Å and 3 K (2 at 3.48 and 1 at 3.51 Å)"}, "lowest_mixture_of_other_formulas": [{"formula": "KPuTe2", "space_group": "R-3m", "share_of_atoms": 0.5, "formation_energy_eV_per_atom": -1.457, "structure_is_from": "Alexandria"}, {"formula": "KYTe2", "space_group": "R-3m", "share_of_atoms": 0.5, "formation_energy_eV_per_atom": -1.666, "structure_is_from": "the Materials Project"}], "energy_above_that_mixture_meV_per_atom": 0}, "structure": {"cell": {"a": 7.811, "b": 4.544, "c": 8.479, "beta": 108.03}, "sites": [["K", "1a", 0, 0, 0], ["K", "1e", 0.5, 0.5, 0], ["Y", "1f", 0, 0.5, 0.5], ["Pu", "1g", 0.5, 0, 0.5], ["Te", "2m", 0.2333, 0, 0.7124], ["Te", "2n", 0.2577, 0.5, 0.2863]], "relaxed_in": "r²SCAN+rVV10", "before_relaxation": {"source": "a calculated one from the Alexandria database", "space_group": "P2/m", "cell": {"a": 7.872, "b": 4.539, "c": 8.616, "beta": 107.71}, "sites": [["K", "1a", 0, 0, 0], ["K", "1e", 0.5, 0.5, 0], ["Y", "1f", 0, 0.5, 0.5], ["Pu", "1g", 0.5, 0, 0.5], ["Te", "2m", 0.2324, 0, 0.7093], ["Te", "2n", 0.2608, 0.5, 0.2913]]}}, "notes_on_the_results": {"notes": ["Through its 6 Te, Y shares edges with 2 Y and 4 Pu. Through its 6 Te, Pu shares edges with 4 Y and 2 Pu. That count leaves out K."]}, "run_times": {"relaxation_and_ground_state": ["The learned potential PET-OMat, first guess at the structure, which DFT may not use (8 atoms): 9 s on 4 vCPUs (Intel Xeon).", "r²SCAN+rVV10 single point, 5 runs (8 atoms, spin-polarised): from 31 s (80 k-points, light settings) to 39 s (72 k-points, light settings) on 4 vCPUs (AMD EPYC), summing to 2.8 min.", "r²SCAN+rVV10 single point, 8 runs (spin-polarised): from 15 s (16 atoms, 40 k-points, light settings) to 64 s (16 atoms, 36 k-points, light settings) on 16 vCPUs, summing to 5.3 min.", "r²SCAN+rVV10 relaxation, 4 runs (spin-polarised): from 90 s (8 atoms, 140 k-points, 3 steps) to 4.2 min (16 atoms, 64 k-points, 2 steps) on 16 vCPUs (Intel Xeon), summing to 9.2 min.", "r²SCAN+rVV10 single point with band energies, 4 runs (16 atoms, spin-polarised): from 66 s (64 k-points, bands at 42 k-points) to 4.5 min (64 k-points, bands at 85 k-points) on 16 vCPUs, summing to 8.9 min.", "r²SCAN+rVV10+SOC single point with band energies (16 atoms, 24 k-points, bands at 13 k-points): 11 min on 16 vCPUs (Intel Xeon).", "Together these used 9.4 vCPU-hours."]}}